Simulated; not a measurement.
{"formula": "SnNb2O6", "space_group": "R3m", "property": "Pockels effect", "method": {"name": "r²SCAN perturbation theory for χ⁽²⁾, the Raman tensors, the Born charges and the vibrations at Γ, in a clamped cell at 0 K and at low optical frequency", "program": "The DFT code, with our own scripts for combining those by Veithen, Gonze and Ghosez's formula", "known_error": "In our tests on ten bulk crystals with gaps over 1.5 eV in r²SCAN, a main entry was typically 16% from the measured one and 0.6 to 1.3 times it, but three or four times off against films of AlN and GaN, and other entries were rougher."}, "notes": ["r is in Voigt's notation, with x along a and z along c. Symmetry gives the entries that aren't listed, and all change sign in the inverted crystal.", "Each largest value is over all polarisations of the light and directions of the field. The field's sense, which isn't given, is the one that makes r positive, and its parts' signs follow that.", "A field E changes the refractive index n by −n³rE/2.", "Where a cation has a lone pair, as Pb, Bi and Sn can, r²SCAN can greatly overstate the polar distortion, as it did in PbTiO₃ and Sn₂P₂S₆.", "The values leave out spin–orbit coupling.", "The remaining notes are on the crystal's structure and ground state.", "The gap in r²SCAN is typically 20 to 30% too narrow, by our tests."], "caution": "The crystal's structure or ground state is in some doubt; see the notes after the results.", "values": {"largest_r_pm_per_V": 33.9, "largest_n3r_pm_per_V": 434, "largest_n3r_over_the_permittivity_along_the_field_pm_per_V": 12.0, "of_the_largest_r": {"light_polarised": "at θ = 45° from z and φ = 30° from x", "field": "at θ = 68° from z and φ = 30° from x", "electrons_part_pm_per_V": 1.72, "ions_part_pm_per_V": 32.2, "clamped_permittivity_along_the_field": 82.5, "vibrations_that_give_most": [{"frequency_cm-1": 33, "part_pm_per_V": 20.6, "kinetic_energy": "92% on Sn"}]}, "of_the_largest_n3r_over_the_permittivity": {"light_polarised": "along c", "field": "along c", "refractive_index": 2.331, "r_pm_per_V": 20.2, "electrons_part_pm_per_V": 3.14, "ions_part_pm_per_V": 17.1, "clamped_permittivity_along_the_field": 21.3, "vibrations_that_give_most": [{"frequency_cm-1": 648, "part_pm_per_V": 5.58, "kinetic_energy": "94% on O"}, {"frequency_cm-1": 282, "part_pm_per_V": 5.14, "kinetic_energy": "87% on O and 10% on Nb"}]}, "r_pm_per_V": {"r51": -28.6, "r33": -20.2, "r22": 5.7, "r13": -4.97}, "electrons_parts_pm_per_V": {"r51": -0.88, "r33": -3.14, "r22": 0.35, "r13": -0.86}, "ions_parts_pm_per_V": {"r51": -27.7, "r33": -17.1, "r22": 5.34, "r13": -4.1}, "refractive_indices_for_light_polarised": {"across c": 2.348, "along c": 2.331}}, "structure": {"cell": {"a": 10.583, "c": 11.589}, "sites": [["Sn", "3a", 0, 0, 0], ["Sn", "3a", 0, 0, 0.2716], ["Sn", "3a", 0, 0, 0.6116], ["Nb", "18c", 0.0169, 0.3383, 0.1366], ["O", "9b", 0.0892, 0.9108, 0.1287], ["O", "9b", 0.1554, 0.8446, 0.789], ["O", "9b", 0.1799, 0.8201, 0.5136], ["O", "9b", 0.2339, 0.7661, 0.1764], ["O", "18c", 0.0499, 0.381, 0.9837]], "relaxed_in": "r²SCAN", "starting_structure": "a guess, made by putting other elements into another crystal's structure, and relaxing or resizing it with learned potentials"}, "ground_state": {"method": "r²SCAN", "program": "dft", "energy_above_hull_meV_per_atom": 30, "magnetic_order": "none"}, "notes_on_the_results": {"notes": ["The electrons' response keeps r²SCAN's own gap, which is about 2.5 eV on its k-mesh, though a mesh can miss the band edges. The cell is clamped, as above its acoustic resonances, so the part that a piezoelectric strain adds is left out.", "An assumed error of 0.06 eV/Å² in the force constants could change the largest r by about 3.81 pm/V.", "The product n³r is largest for about the same light and field as r.", "The remaining notes are on the crystal's structure and ground state.", "The crystal lies 30 meV per atom above another structure of this formula, a measured one (COD 9004194) in space group C2/c."]}, "run_times": {"this_property": ["r²SCAN DFPT Raman tensors and χ⁽²⁾ with their ground state (27 atoms, 4×4×4 k-mesh, further k-points of its own for the field's response): 2.0 min on 16 vCPUs (AMD EPYC).", "r²SCAN DFPT Γ-point phonons, permittivity and Born charges with their ground state (27 atoms, 54 k-points, further k-points of its own for the field's response): 1.7 min on 16 vCPUs (AMD EPYC).", "Together these used 59 vCPU-minutes."]}}